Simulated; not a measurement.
{"formula": "Rb4CdBr6", "space_group": "R-3c", "property": "Bader charges", "method": {"name": "r²SCAN+rVV10, with Bader's analysis of the density", "program": "our DFT code", "known_error": "In our tests on over 100 crystals, our DFT code's and VASP's mean charges of an element differed by 0.01 e in the median, and by about 0.3 e at most, in perchlorates, where our DFT code's match a calculation with all the electrons."}, "notes": ["A Bader charge is not an oxidation state: in a salt it's usually smaller, and in an alloy it also counts how the atoms share the space.", "Our own script averages the atoms' charges, and gives any maximum of the density on a bond between two like atoms of a non-metal or metalloid to those atoms.", "The remaining notes are on the crystal's structure and ground state.", "The gap of a halide in r²SCAN+rVV10 is typically 25 to 35% too narrow, by our tests."], "structure": {"cell": {"a": 12.919, "c": 16.189}, "sites": [["Rb", "6a", 0, 0, 0.25], ["Rb", "18e", 0.3773, 0, 0.25], ["Cd", "6b", 0, 0, 0], ["Br", "36f", 0.0304, 0.1908, 0.4]], "relaxed_in": "r²SCAN+rVV10", "starting_structure": "a measured one from the Crystallography Open Database"}, "values": {"mean_charges_e": {"Rb": 0.85, "Cd": 1.07, "Br": -0.74}, "mean_basin_volumes_Å3": {"Rb": 28.4, "Cd": 17.1, "Br": 41.0}}, "ground_state": {"method": "r²SCAN+rVV10", "program": "our DFT code", "energy_above_hull_meV_per_atom": 0, "magnetic_order": "none"}, "notes_on_the_results": {"notes": ["The basins leave out 3% of the cell, where the density is under 0.001 electrons per bohr³."]}, "run_times": {"this_property": ["Our DFT code, r²SCAN+rVV10 single point with Bader charges (22 atoms, 54 k-points): 16 s on 16 vCPUs (AMD EPYC)."]}}